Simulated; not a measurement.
{"material": "amorphous SiO₂/largely crystalline HfO₂ with an oxide layer of V, at 3.6×10¹⁴ cations/cm²", "family": "thinner and thicker dipole layers between amorphous silica and largely crystalline hafnia", "design": {"dopant": "V", "codopant": null, "share": 50, "cations": 4}, "added_cations_1e14_per_cm2": {"V": 3.63}, "method": "Learned potentials made this structure. NEP89 quenched the two films, and PET-MAD relaxed them, and then, with every mass set to 25 u, melted the middle of the stack at 5000 K, held it at 3200 K for 4.5 ps, cooled it to 1400 K in 9 ps and then to 100 K, and relaxed it. r²SCAN at 500 eV (PAW, Γ point, dipole correction) then relaxed it for up to 12 steps, towards 0.12 eV/Å. Atoms tagged 0 stayed where the potentials put them, and those tagged 2 moved as one body. The undoped stacks' and crystalline oxides' values were calculated beforehand in the DFT code, with the same PAW files. A threshold shift is the vacuum step of a blank, which is the same stack with a layer of HfO₂, less this stack's. The blank's layer has as many cations as this one. What HSE06 adds to the blank is taken from a blank with eight. No cell was tested for whether bonds still join the silica to the hafnia.", "check_against_measurements": "At this dose the method failed its check. With La, Al and Y, mean shifts from the blank were 0.165 V off, where predicting no shift gives 0.166, though the three came out in the measured order. From the stack with no layer, which wasn't the check's zero, they were 0.05 V off. The measured values were interpolated or scaled from other doses, and the other elements and quantities are unchecked at this one. No measured shift was compared for V.", "limits": "There is no silicon channel, gate metal or fixed charge, and the layer was put at the interface by hand. The potentials have no explicit long-range electrostatics. PET-MAD's energies favour large dipoles more than r²SCAN's do, so it probably exaggerates differences between layers. The slab's free faces can set its gap. The melt's height is fixed by an assumed volume for each oxide, which the added thickness mostly repeats.", "note": "This is one small glass. Its step scatters from glass to glass by 0.6 to 1.2 V, depending on the layer, so only the mean of many is a prediction. A state's shares are as the DFT code divides it among the atoms, and another division would give other shares.", "zero_of_the_shifts": "The blank only adds HfO₂ to HfO₂, which should shift nothing, yet its vacuum step lies 0.21 ± 0.05 V from that of the stack with no layer, for an unknown cause. So the zero of these shifts is unsure by about that much, and those from the blank were mostly more negative than the measured ones. This layer's mean shift is negative from the blank and positive from the stack with no layer, so the calculation doesn't show which way it moves a threshold.", "threshold_shift_of_all_cells_V": {"mean": -0.183, "standard_error": 0.064, "cells": 127, "mean_from_the_stack_with_no_layer": 0.032}, "r2SCAN": {"vacuum_step_hafnia_less_silica_eV": -1.739, "slab_gap_eV": 2.131, "highest_filled_state_shares": {"Si": 0.04, "O": 0.96, "Hf": 0.0, "V": 0.0}, "lowest_empty_state_shares": {"Si": 0.0, "O": 0.24, "Hf": 0.03, "V": 0.72}, "threshold_shift_V": 0.507, "largest_force_left_eV_per_angstrom": 0.109, "dopants": {"V": {"effective_coordination_number": 3.88, "oxygen_bond_angstrom": 1.733, "share_of_its_oxygens_on_Si": 0.35, "share_of_its_oxygens_on_Hf": 0.59}}, "Si_O_Si_bridges": 44, "oxygens_on_one_Si": 8, "O_O_bonds": 0}, "structure_from_the_learned_potentials": {"cell_angstrom": [10.5, 10.5, 29.0], "elements": "Si Si O O Si O Si O Si Si O O O O O O Si O O Si O O Si O O O O O Si O O O O Si O O Si Si O O Si O Si Si O O Si Si O O O O O O Si O O O O O O O Si O O Si O Si Si O O Si O O O Hf Hf O Hf Hf O Hf Hf O O O O O O Hf O O O O O O O O O Hf Hf O O O Hf Hf O O O Hf O O O O Hf O Hf O O Hf Hf O Hf Hf Hf Hf O O O O O Hf O Hf O O O O O Hf O O O Hf O V O O O V O O O V O V O O", "tags": "10101111000111100010000110110000000110011110001110101001110001100001000111221222111212212211122122212112111212222121112212112121112222112121112211111111111111", "positions_angstrom": [[1.026, 3.018, 11.996], [3.743, 7.962, 6.51], [7.986, 9.365, 10.625], [6.683, 7.696, 8.405], [10.238, 7.43, 12.012], [1.978, 7.92, 10.099], [2.647, 8.319, 14.421], [2.661, 5.539, 9.474], [7.82, 4.75, 7.563], [2.595, 2.684, 7.839], [5.491, 1.182, 6.676], [1.168, 6.599, 12.074], [3.986, 4.043, 14.388], [7.109, 0.56, 12.726], [5.565, 10.037, 10.854], [7.615, 5.301, 9.081], [2.109, 6.927, 8.819], [10.08, 1.79, 8.676], [6.327, 6.698, 10.825], [6.416, 6.373, 9.289], [4.412, 10.348, 8.638], [3.906, 3.559, 8.158], [4.159, 0.345, 7.102], [3.964, 7.17, 11.704], [1.36, 8.369, 15.411], [9.396, 4.462, 7.399], [5.415, 2.631, 12.591], [4.08, 1.572, 10.672], [6.806, 7.455, 6.793], [1.114, 6.364, 7.687], [6.284, 1.548, 9.173], [2.072, 2.208, 9.276], [2.573, 7.153, 5.658], [4.028, 4.717, 9.279], [5.128, 5.672, 8.626], [0.196, 3.526, 13.267], [9.228, 8.42, 10.096], [6.64, 1.864, 7.607], [7.368, 5.939, 6.537], [2.64, 3.075, 12.258], [2.4, 7.601, 11.646], [0.614, 1.522, 11.349], [6.855, 9.757, 11.757], [9.496, 8.738, 6.865], [3.752, 9.564, 6.21], [1.523, 3.654, 7.166], [6.6, 1.949, 13.476], [0.572, 2.25, 9.865], [4.489, 4.162, 10.721], [0.493, 5.216, 5.47], [5.71, 6.027, 13.278], [6.892, 3.44, 7.33], [0.483, 3.742, 10.588], [9.544, 8.254, 8.426], [1.056, 6.641, 6.095], [9.172, 6.92, 10.836], [6.323, 8.488, 12.648], [10.405, 8.877, 11.176], [3.296, 7.754, 8.074], [2.926, 1.389, 6.949], [8.011, 1.134, 7.21], [2.339, 8.7, 12.869], [4.133, 2.862, 11.627], [10.473, 7.84, 5.913], [5.292, 7.533, 6.177], [9.605, 1.288, 7.182], [10.063, 10.273, 6.8], [5.092, 0.66, 9.84], [0.107, 3.94, 6.462], [7.954, 8.522, 6.323], [10.096, 2.412, 6.073], [5.542, 7.155, 12.128], [0.448, 2.054, 19.878], [6.21, 7.331, 17.978], [1.869, 3.984, 21.713], [8.588, 0.483, 23.095], [6.959, 3.802, 18.824], [4.587, 7.489, 21.52], [3.342, 0.485, 23.105], [6.002, 2.235, 21.994], [0.688, 8.936, 19.782], [1.533, 9.278, 17.881], [1.803, 1.965, 17.972], [9.839, 3.987, 21.509], [6.928, 2.826, 17.002], [9.838, 0.486, 21.513], [4.638, 2.238, 23.471], [3.693, 8.659, 17.582], [4.587, 0.489, 21.517], [0.755, 5.735, 21.995], [3.876, 9.315, 14.881], [2.548, 0.193, 16.571], [8.5, 5.179, 18.874], [9.836, 7.486, 21.51], [1.868, 7.487, 21.715], [0.218, 0.36, 17.858], [9.886, 2.238, 23.469], [7.446, 9.236, 23.519], [7.445, 5.731, 23.524], [7.362, 8.813, 17.566], [6.002, 9.235, 21.997], [0.314, 7.577, 17.59], [2.973, 2.825, 16.608], [2.195, 2.236, 23.53], [9.929, 7.373, 19.363], [9.366, 0.633, 19.333], [0.49, 5.722, 19.929], [2.196, 9.236, 23.529], [5.441, 9.381, 19.761], [3.34, 7.485, 23.106], [7.117, 0.485, 21.703], [4.588, 3.993, 21.519], [1.867, 0.485, 21.716], [5.431, 5.319, 15.911], [0.755, 2.235, 21.998], [3.159, 2.528, 19.398], [4.795, 3.188, 16.181], [5.851, 2.341, 19.902], [9.887, 9.232, 23.469], [8.591, 7.482, 23.096], [10.08, 3.964, 19.341], [7.444, 2.233, 23.518], [4.482, 0.767, 19.426], [4.8, 7.427, 19.298], [0.754, 9.234, 21.998], [10.064, 7.214, 15.447], [7.118, 3.985, 21.704], [5.731, 5.565, 19.925], [8.608, 8.936, 19.206], [8.525, 2.516, 19.276], [7.114, 7.483, 21.711], [3.34, 3.985, 23.106], [9.886, 5.733, 23.466], [8.59, 3.983, 23.094], [9.56, 5.285, 15.181], [2.662, 0.073, 19.054], [4.637, 5.736, 23.481], [8.151, 0.727, 15.505], [2.194, 5.736, 23.526], [3.913, 4.397, 19.582], [4.825, 1.055, 17.403], [7.671, 0.416, 18.036], [4.639, 9.238, 23.475], [6.0, 5.733, 22.002], [5.81, 1.737, 14.937], [4.568, 5.591, 14.539], [3.247, 6.187, 19.167], [9.834, 2.686, 15.629], [6.028, 9.808, 16.342], [4.127, 9.945, 16.497], [5.039, 4.062, 18.025], [0.757, 3.634, 17.857], [8.535, 8.081, 16.215], [9.401, 3.661, 14.479], [9.734, 7.577, 13.525], [6.966, 1.051, 16.484], [3.277, 6.809, 14.574], [7.834, 3.005, 13.744]]}, "structure_after_r2SCAN": {"cell_angstrom": [10.5, 10.5, 29.0], "elements": "Si Si O O Si O Si O Si Si O O O O O O Si O O Si O O Si O O O O O Si O O O O Si O O Si Si O O Si O Si Si O O Si Si O O O O O O Si O O O O O O O Si O O Si O Si Si O O Si O O O Hf Hf O Hf Hf O Hf Hf O O O O O O Hf O O O O O O O O O Hf Hf O O O Hf Hf O O O Hf O O O O Hf O Hf O O Hf Hf O Hf Hf Hf Hf O O O O O Hf O Hf O O O O O Hf O O O Hf O V O O O V O O O V O V O O", "tags": "10101111000111100010000110110000000110011110001110101001110001100001000111221222111212212211122122212112111212222121112212112121112222112121112211111111111111", "positions_angstrom": [[1.013, 2.837, 12.029], [3.743, 7.962, 6.51], [7.954, 9.28, 10.597], [6.683, 7.696, 8.405], [10.181, 7.26, 11.956], [1.918, 7.936, 10.071], [2.442, 8.107, 14.396], [2.668, 5.551, 9.484], [7.82, 4.75, 7.563], [2.595, 2.684, 7.839], [5.491, 1.182, 6.676], [1.126, 6.458, 11.948], [3.902, 3.85, 14.295], [7.11, 0.473, 12.684], [5.554, 9.997, 10.835], [7.615, 5.301, 9.081], [2.109, 6.927, 8.819], [10.08, 1.79, 8.676], [6.256, 6.639, 10.837], [6.416, 6.373, 9.289], [4.412, 10.348, 8.638], [3.906, 3.559, 8.158], [4.159, 0.345, 7.102], [3.896, 7.224, 11.698], [1.19, 8.171, 15.435], [9.396, 4.462, 7.399], [5.417, 2.569, 12.546], [4.068, 1.533, 10.647], [6.806, 7.455, 6.793], [1.114, 6.364, 7.687], [6.284, 1.548, 9.173], [2.072, 2.208, 9.276], [2.573, 7.153, 5.658], [4.028, 4.717, 9.279], [5.128, 5.672, 8.626], [0.177, 3.216, 13.34], [9.204, 8.349, 10.083], [6.64, 1.864, 7.607], [7.368, 5.939, 6.537], [2.62, 2.955, 12.258], [2.307, 7.552, 11.608], [0.647, 1.375, 11.301], [6.832, 9.671, 11.731], [9.496, 8.738, 6.865], [3.752, 9.564, 6.21], [1.523, 3.654, 7.166], [6.532, 1.808, 13.444], [0.578, 2.195, 9.871], [4.441, 4.137, 10.73], [0.493, 5.216, 5.47], [5.537, 5.996, 13.313], [6.892, 3.44, 7.33], [0.446, 3.635, 10.676], [9.544, 8.254, 8.426], [1.056, 6.641, 6.095], [9.125, 6.822, 10.751], [6.288, 8.426, 12.643], [10.341, 8.76, 11.22], [3.296, 7.754, 8.074], [2.926, 1.389, 6.949], [8.011, 1.134, 7.21], [2.108, 8.579, 12.88], [4.111, 2.811, 11.608], [10.473, 7.84, 5.913], [5.292, 7.533, 6.177], [9.605, 1.288, 7.182], [10.063, 10.273, 6.8], [5.104, 0.641, 9.834], [0.107, 3.94, 6.462], [7.954, 8.522, 6.323], [10.096, 2.412, 6.073], [5.464, 7.116, 12.133], [0.231, 1.657, 19.803], [6.04, 6.973, 17.928], [1.617, 3.588, 21.644], [8.337, 0.087, 23.026], [6.75, 3.387, 18.753], [4.335, 7.093, 21.45], [3.09, 0.09, 23.035], [5.751, 1.839, 21.925], [0.502, 8.56, 19.7], [1.34, 8.932, 17.754], [1.614, 1.612, 17.86], [9.588, 3.592, 21.44], [6.727, 2.468, 16.928], [9.586, 0.09, 21.444], [4.386, 1.843, 23.402], [3.515, 8.296, 17.481], [4.336, 0.093, 21.448], [0.503, 5.34, 21.926], [3.736, 9.034, 14.816], [2.364, -0.128, 16.499], [8.266, 4.738, 18.762], [9.585, 7.091, 21.441], [1.616, 7.091, 21.646], [0.012, -0.007, 17.751], [9.634, 1.842, 23.4], [7.194, 8.84, 23.45], [7.193, 5.335, 23.455], [7.155, 8.47, 17.479], [5.751, 8.84, 21.928], [0.125, 7.209, 17.502], [2.827, 2.478, 16.507], [1.943, 1.84, 23.461], [9.764, 7.03, 19.289], [9.173, 0.242, 19.241], [0.239, 5.336, 19.861], [1.944, 8.84, 23.46], [5.223, 8.992, 19.698], [3.088, 7.09, 23.037], [6.866, 0.089, 21.634], [4.336, 3.597, 21.45], [1.616, 0.09, 21.647], [5.143, 5.16, 15.942], [0.503, 1.839, 21.929], [2.952, 2.148, 19.299], [4.617, 2.936, 16.078], [5.604, 1.949, 19.84], [9.635, 8.836, 23.4], [8.34, 7.086, 23.027], [9.856, 3.573, 19.27], [7.192, 1.837, 23.449], [4.26, 0.378, 19.362], [4.6, 7.044, 19.207], [0.502, 8.839, 21.929], [9.909, 6.933, 15.419], [6.866, 3.59, 21.635], [5.501, 5.182, 19.859], [8.42, 8.573, 19.112], [8.308, 2.106, 19.224], [6.862, 7.087, 21.642], [3.088, 3.589, 23.036], [9.635, 5.337, 23.397], [8.339, 3.587, 23.025], [9.46, 4.999, 15.198], [2.451, -0.305, 18.963], [4.386, 5.34, 23.412], [8.009, 0.439, 15.414], [1.943, 5.34, 23.456], [3.697, 4.017, 19.499], [4.639, 0.666, 17.346], [7.491, 0.061, 17.925], [4.388, 8.842, 23.406], [5.749, 5.337, 21.933], [5.678, 1.492, 14.846], [4.379, 5.432, 14.512], [3.046, 5.807, 19.062], [9.702, 2.389, 15.672], [5.863, 9.477, 16.219], [3.947, 9.627, 16.449], [4.836, 3.688, 17.957], [0.588, 3.283, 17.814], [8.337, 7.765, 16.128], [9.347, 3.379, 14.507], [9.685, 7.287, 13.478], [6.788, 0.701, 16.37], [2.997, 6.558, 14.49], [7.767, 2.838, 13.787]]}, "run_times": ["melt and quench of 2 cells with the learned potential PET-MAD, 64 runs (158 atoms): 4,164 to 5,514 s each on 4 vCPUs (AMD EPYC).", "r²SCAN relaxation, 128 runs (158 atoms): 107 to 878 s each on 16 vCPUs (AMD EPYC, Intel Xeon).", "HSE06 single point, 4 runs (158 atoms): 490 to 1,251 s each on 16 vCPUs (AMD EPYC, Intel Xeon)."]}